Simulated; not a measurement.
{"formula": "Cs2Te3", "space_group": "Cmc2_1", "property": "point defect", "of": {"defect": "Sb on Te's site", "site": ["Te", "4a", 0, 0.2808, 0.6539]}, "method": {"name": "r²SCAN+rVV10 supercell at one k-point, searched from several starting structures in PBEsol, corrected for its size, and set against HSE06's band edges", "program": "VASP 6.6.1, with our DFT code for the band edges and the permittivity, and pydefect 0.10.1 for the correction", "known_error": "Twenty-four acceptors' levels were 0.26 eV from measured ones on average, and mostly too deep; formation energies were 0.5 eV off for Schottky and Frenkel pairs, nearly all in halides, and a like calculation of neutral oxygen vacancies was 0.8 eV off."}, "notes": ["Charges from +1 to −1 were calculated, in a supercell of 50 atoms whose images lie 12.1 Å apart. There, at one mean-value k-point, away from Γ, VASP relaxed eleven defect structures with PBEsol, and then, with r²SCAN+rVV10, the best at each charge that the defect held. A relaxation stops, often at its first step in the second functional, once it is predicted to gain under 4 meV more in the first or 8 meV in the second, and that gain is counted. One that runs out of steps may have up to 50 meV left. The size correction (after Kumagai and Oba) uses a static permittivity of 6.0 to 14.5 by axis. Of two sites it is on the one that is lowest at a charge of −1, by 0.48 eV in PBEsol. Its other charges were started only there, and on another site its levels may differ.", "The remaining notes are on the crystal's structure and ground state.", "Without spin–orbit coupling, a narrow gap in r²SCAN+rVV10 of a compound of Sb, Te, Hg or Tl can be too wide as well as too narrow."], "caution": "Some of these results are doubtful; see the notes after them.", "structure": {"cell": {"a": 8.581, "b": 12.132, "c": 8.567}, "sites": [["Cs", "4a", 0, 0.0802, 0], ["Cs", "4a", 0, 0.4095, 0.2168], ["Te", "4a", 0, 0.2808, 0.6539], ["Te", "8b", 0.2495, 0.3326, 0.8516]], "relaxed_in": "r²SCAN+rVV10", "starting_structure": "a calculated one from the Materials Project"}, "values": {"host_band_gap_eV": 1.16, "stable_charges": [1, 0, -1], "transition_levels": [{"charges": "+1/0", "above_valence_band_eV": 0.25, "below_conduction_band_eV": 0.91}, {"charges": "0/-1", "above_valence_band_eV": 1.08, "below_conduction_band_eV": 0.08}], "formation_energy_with_fermi_level_at_valence_band_top_eV": {"+1": 0.21, "0": 0.47, "-1": 1.55}, "formation_energy_with_fermi_level_in_mid_gap_eV": 0.47, "growth_for_these_energies": {"favours_the_defect": "most", "chemical_potentials_from_elements_at_0_K_eV": {"Sb": -0.17, "Te": -0.17}, "in_equilibrium_with": ["solid Cs₃SbTe₃ (structure by analogy)", "solid CsSbTe₂ (structure by analogy)"]}, "unpaired_electrons": {"+1": 0, "0": 1, "-1": 0}}, "ground_state": {"method": "r²SCAN+rVV10", "program": "our DFT code", "energy_above_hull_meV_per_atom": 0, "magnetic_order": "none"}, "notes_on_the_results": {"notes": ["Aligned by the mean electrostatic potential, HSE06's valence-band top lies 0.28 eV below r²SCAN+rVV10's, and its conduction-band bottom 0.13 eV above r²SCAN+rVV10's, whose gap is 0.76 eV with the supercell's settings. These values leave out spin–orbit coupling, which narrows the ground state's gap by 0.05 eV. Unless it is said below, a deep level stays put while those edges move, so its depth changes by that edge's shift.", "At a charge of −1, it has 2 Te at 2.85 Å, where Te had 2 Te at 2.80 Å. At a charge of 0, with one unpaired electron and 54% of the atoms' spin on one Sb, it has 2 Te at 2.78 Å, where Te had 2 Te at 2.80 Å. At a charge of +1, it has 2 Te at 2.74 Å, where Te had 2 Te at 2.80 Å, and lies 0.4 Å off the site.", "The level (+1/0) lies inside r²SCAN's own valence band, and would leave the gap if it moved with that edge to HSE06's. The level (0/−1) lies inside r²SCAN's own conduction band, and would leave the gap if it moved with that edge to HSE06's. The level (0/−1) lies so near the conduction-band bottom that the charge −1 may not be stable. Only the nearest neighbours are listed, so longer bonds may be left out."]}, "run_times": {"this_property": ["Our DFT code, r²SCAN single point, 2 runs (10 atoms): 14 s (3×3×3 k-mesh) and 29 s (90 k-points) on 4 vCPUs (AMD EPYC).", "Our DFT code, r²SCAN single point with band energies (10 atoms, 60 k-points, bands at 78 k-points): 23 s on 16 vCPUs (AMD EPYC).", "Our DFT code, r²SCAN single point with band energies (10 atoms, 60 k-points, bands at 17 k-points): 37 s on 4 vCPUs (AMD EPYC).", "Our DFT code, HSE06 single point with band energies (10 atoms, 48 k-points, bands at 3 k-points): 2.4 min on 32 vCPUs (Intel Xeon).", "Our DFT code, r²SCAN single point with band energies (10 atoms, 48 k-points, bands at 4 k-points): 20 s on 4 vCPUs (AMD EPYC).", "Our DFT code, r²SCAN DFPT Γ-point phonons, permittivity and Born charges with their ground state (10 atoms, 60 k-points, 240-point k-mesh for the density and further k-points of its own for the field's response): 5.3 min on 16 vCPUs (Intel Xeon).", "pydefect, finite-size charge corrections, 11 runs: 2 to 3 s each on 4 vCPUs (Intel Xeon), summing to 25 s.", "Its runs, timed or not, include those on the perfect crystal, and any on an element, but not those behind its hull of competing phases."]}}